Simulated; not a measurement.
{"formula": "Na3La2(BO3)3", "space_group": "Amm2", "property": "Bader charges", "method": {"name": "r²SCAN, with Bader's analysis of the density", "program": "our DFT code", "known_error": "In our tests on over 100 crystals, our DFT code's and VASP's mean charges of an element differed by 0.01 e in the median, and by about 0.3 e at most, in perchlorates, where our DFT code's match a calculation with all the electrons."}, "notes": ["A Bader charge is not an oxidation state: in a salt it's usually smaller, and in an alloy it also counts how the atoms share the space.", "Our own script averages the atoms' charges, and gives any maximum of the density on a bond between two like atoms of a non-metal or metalloid to those atoms.", "The remaining notes are on the crystal's structure and ground state.", "The gap in r²SCAN is typically 20 to 30% too narrow, by our tests."], "values": {"mean_charges_e": {"Na": 0.89, "La": 2.22, "B": 2.39, "O": -1.59}, "mean_basin_volumes_Å3": {"Na": 9.0, "La": 17.4, "B": 1.7, "O": 16.1}}, "structure": {"cell": {"a": 5.145, "b": 11.321, "c": 7.293}, "sites": [["Na", "2a", 0, 0, 0], ["Na", "2a", 0, 0, 0.4152], ["Na", "2b", 0.5, 0, 0.664], ["La", "4e", 0.5, 0.2128, 0.2892], ["B", "2b", 0.5, 0, 0.0614], ["B", "4d", 0, 0.215, 0.6118], ["O", "2b", 0.5, 0, 0.252], ["O", "4d", 0, 0.1744, 0.1923], ["O", "4e", 0.5, 0.1048, 0.9691], ["O", "8f", 0.233, 0.1586, 0.5774]], "relaxed_in": "r²SCAN", "starting_structure": "a calculated one from the Materials Project"}, "ground_state": {"method": "r²SCAN", "program": "our DFT code", "energy_above_hull_meV_per_atom": 0, "magnetic_order": "none"}, "run_times": {"this_property": ["Our DFT code, r²SCAN single point with Bader charges (17 atoms, 192 k-points): 23 s on 4 vCPUs (AMD EPYC)."]}}